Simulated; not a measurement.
{"formula": "Li2ZnGeO4", "space_group": "Pmn2_1", "property": "Pockels effect", "method": {"name": "r²SCAN perturbation theory for χ⁽²⁾, the Raman tensors, the Born charges and the vibrations at Γ, in a clamped cell at 0 K and at low optical frequency", "program": "The DFT code, with our own scripts for combining those by Veithen, Gonze and Ghosez's formula", "known_error": "In our tests on ten bulk crystals with gaps over 1.5 eV in r²SCAN, a main entry was typically 16% from the measured one and 0.6 to 1.3 times it, but three or four times off against films of AlN and GaN, and other entries were rougher."}, "notes": ["r is in Voigt's notation, with x, y and z along a, b and c. Symmetry gives the entries that aren't listed, and all change sign in the inverted crystal.", "Each largest value is over all polarisations of the light and directions of the field. The field's sense, which isn't given, is the one that makes r positive, and its parts' signs follow that.", "A field E changes the refractive index n by −n³rE/2.", "r²SCAN can make the gap of an oxide of Zn far too narrow and the electrons' response too large, as in our tests it made ZnO's d₃₃ three times what Zu et al. (arXiv:2304.14532) measured.", "The remaining notes are on the crystal's structure and ground state.", "The gap in r²SCAN is typically 20 to 30% too narrow, by our tests."], "structure": {"cell": {"a": 6.229, "b": 5.466, "c": 5.024}, "sites": [["Li", "4b", 0.2491, 0.1663, 0], ["Zn", "2a", 0, 0.3329, 0.4984], ["Ge", "2a", 0, 0.6701, 0.9941], ["O", "2a", 0, 0.3643, 0.1062], ["O", "2a", 0, 0.6699, 0.6437], ["O", "4b", 0.2307, 0.8248, 0.1091]], "relaxed_in": "r²SCAN", "starting_structure": "a calculated one from the Materials Cloud three-dimensional crystals database, as copied in the data set Massive Atomic Diversity"}, "values": {"largest_r_pm_per_V": 1.42, "largest_n3r_pm_per_V": 7.92, "largest_n3r_over_the_permittivity_along_the_field_pm_per_V": 1.12, "of_the_largest_r": {"light_polarised": "along c", "field": "along c", "electrons_part_pm_per_V": 0.55, "ions_part_pm_per_V": 0.86, "clamped_permittivity_along_the_field": 7.06, "vibrations_that_give_most": [{"frequency_cm-1": 440, "part_pm_per_V": 0.76, "kinetic_energy": "61% on O and 34% on Li"}, {"frequency_cm-1": 712, "part_pm_per_V": 0.56, "kinetic_energy": "85% on O and 15% on Ge"}, {"frequency_cm-1": 319, "part_pm_per_V": -0.4, "kinetic_energy": "61% on O, 23% on Ge and 12% on Li"}]}, "r_pm_per_V": {"r33": -1.42, "r23": 0.9, "r13": 0.68, "r42": 0.47, "r51": 0.3}, "electrons_parts_pm_per_V": {"r33": -0.55, "r23": 0.17, "r13": 0.08, "r42": 0.16, "r51": 0.08}, "ions_parts_pm_per_V": {"r33": -0.86, "r23": 0.74, "r13": 0.61, "r42": 0.32, "r51": 0.22}, "refractive_indices_for_light_polarised": {"along a": 1.794, "along b": 1.713, "along c": 1.775}}, "ground_state": {"method": "r²SCAN", "program": "dft", "energy_above_hull_meV_per_atom": 0, "magnetic_order": "none"}, "notes_on_the_results": {"notes": ["The electrons' response keeps r²SCAN's own gap, which is about 3.8 eV on its k-mesh, though a mesh can miss the band edges. The cell is clamped, as above its acoustic resonances, so the part that a piezoelectric strain adds is left out.", "The product n³r is largest for about the same light and field as r.", "The ratio of n³r to the clamped permittivity along the field is largest for about the same light and field as r."]}, "run_times": {"this_property": ["r²SCAN DFPT Raman tensors and χ⁽²⁾ with their ground state (16 atoms, 3×3×3 k-mesh, 100-point k-mesh for the density and further k-points of its own for the field's response): 40 s on 16 vCPUs (AMD EPYC).", "r²SCAN DFPT Γ-point phonons, permittivity and Born charges with their ground state (16 atoms, 54 k-points, further k-points of its own for the field's response): 29 s on 16 vCPUs (AMD EPYC).", "Together these used 18 vCPU-minutes."]}}